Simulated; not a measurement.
{"formula": "Sc2NiZn", "space_group": "P4/mmm", "property": "electric field gradients and quadrupole couplings", "method": {"name": "r²SCAN", "program": "our DFT code", "known_error": "In our tests on 74 crystals, 83 quadrupole couplings of various elements lay typically 10% from the measured ones, and within 25% four times in five, though small ones can be far off."}, "notes": ["The gradients are for atoms at rest. Vzz is the tensor's principal value of largest size. A coupling is the size of eQVzz/h, for the isotope's tabulated quadrupole moment Q (Stone, IAEA, INDC(NDS)-0833, 2021).", "The gradient at Ni is less sure than the known error says. In our repeats of gradients over 0.3 × 10²¹ V/m² that passed our other checks, our DFT code's and VASP's sizes differed by over a quarter at 17 of 48 sites of Ni and 12 of 44 of Ir, against 4% of all others."], "caution": "Some of these results are doubtful; see the notes after them.", "structure": {"cell": {"a": 3.214, "c": 6.588}, "sites": [["Sc", "2g", 0, 0, 0.2324], ["Ni", "1c", 0.5, 0.5, 0], ["Zn", "1d", 0.5, 0.5, 0.5]], "relaxed_in": "r²SCAN", "starting_structure": "a calculated one from the Alexandria database"}, "values": {"sites": {"Sc": {"Vzz_1e21_V_per_m2": 0.05, "asymmetry": 0.0, "Vzz_axis": "along c (towards a neighbouring Sc)", "isotope": "45Sc", "quadrupole_coupling_size_MHz": 0.247, "highest_NQR_line_MHz": 0.053}, "Ni": {"Vzz_1e21_V_per_m2": -0.4, "asymmetry": 0.0, "isotope": "61Ni", "quadrupole_coupling_size_MHz": 1.55, "highest_NQR_line_MHz": 0.776}, "Zn": {"Vzz_1e21_V_per_m2": 0.16, "asymmetry": 0.0, "isotope": "67Zn", "quadrupole_coupling_size_MHz": 0.463, "highest_NQR_line_MHz": 0.139}}}, "ground_state": {"method": "r²SCAN", "program": "our DFT code", "energy_above_hull_meV_per_atom": 0, "magnetic_order": "none"}, "notes_on_the_results": {"notes": ["At Ni and Zn, a coarser mesh of k-points may change the gradient by up to a quarter, or by 0.04 × 10²¹ V/m² where it is small.", "The remaining notes are on the crystal's structure and ground state.", "Learned potentials relaxed some other structures of this formula and put them higher, and DFT didn't calculate them, so one may still be lower."]}, "run_times": {"this_property": ["Our DFT code, r²SCAN single point with electric field gradients (4 atoms, 14,872 k-points): 29 s on 16 vCPUs (AMD EPYC).", "Our DFT code, r²SCAN single point with electric field gradients (4 atoms, 5,776 k-points): 20 s on 4 vCPUs (AMD EPYC).", "Together these used 9.1 vCPU-minutes."]}}